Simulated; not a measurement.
{"formula": "NiIn6", "space_group": "P4/mmm", "property": "optical response and colour of a metal", "method": {"name": "r²SCAN", "program": "dft", "known_error": "In our tests on 21 metals, its reflectance near 633 nm missed the measured one by 4 percentage points in the median, but by 19 to 28 in copper, TiN and AuAl₂, and in an earlier test by 38 in VN."}, "notes": ["The spectrum is that of independent particles, without local fields or spin–orbit coupling. The free electrons' damping isn't calculated, but taken as 0.1 eV. The transitions between bands are smeared by 0.1 eV, and their lifetimes, which would smooth peaks and dips, are left out.", "A reflectance is a flat surface's at normal incidence, and the colour is that of its mirror reflection in daylight. They and ε are means over polarisations. The film is free-standing and has that mean ε, and the sunlight is AM1.5G. The sphere is far smaller than the wavelength, and a value for a range is a mean over photon energy.", "The lowest plasmon is taken as the first energy at which ε₁ rises through zero with an ε₂ under 2, or under 5 if that zero is sharp. The strongest peak of energy loss can lie far higher. Over 8 eV ε₁ often grazes zero, so the plasmon can be many eV wide, and another zero could have counted. Its energy hasn't been tested against measurement."], "values": {"unscreened_plasma_energy_of_free_electrons_eV": 7.41, "least_unscreened_plasma_energy_over_polarisations_eV": 7.1, "polarisation_of_plasmon_and_onset": "none, as they are those of the mean ε", "lowest_plasmon_eV": 11.57, "interband_onset_eV": null, "reflectance_percent": {"450 nm": 79, "550 nm": 78, "633 nm": 78, "650 nm": 78}, "permittivity_at_633_nm": {"ε1": -25, "ε2": 23}, "interband_ε2": {"0.5 eV": 176, "0.75 eV": 99, "1 eV": 53, "1.25 eV": 34, "1.5 eV": 25, "2 eV": 22, "3 eV": 9.2, "5 eV": 2.3}, "plasmonic_quality_−ε1/ε2_at_633_nm": 1.1, "colour_CIELAB": {"L*": 91, "a*": 0, "b*": -1, "C*": 1}, "sunlight_absorbed_by_an_opaque_piece_percent": 17, "daylight_through_a_10_nm_film_percent": 15, "width_of_hyperbolic_range_eV": 0.0, "absorption_of_a_small_sphere_in_water_um2_per_um3": {"400 to 700 nm": 8.0, "700 to 1350 nm": 1.8}, "mean_interband_ε2_from_800_to_2500_nm": 69}, "structure": {"cell": {"a": 4.424, "c": 8.362}, "sites": [["Ni", "1a", 0, 0, 0], ["In", "1b", 0, 0, 0.5], ["In", "1d", 0.5, 0.5, 0.5], ["In", "4i", 0, 0.5, 0.1838]], "relaxed_in": "r²SCAN", "starting_structure": "a calculated one from the Alexandria database"}, "ground_state": {"method": "r²SCAN", "program": "dft", "energy_above_hull_meV_per_atom": 68, "magnetic_order": "none"}, "notes_on_the_results": {"notes": ["The free electrons' plasma energy is 7.41 eV (7.6 across c and 7.1 along c). With the transitions between bands, the lowest plasmon lies at 11.57 eV, where the mean ε₁ rises through zero and ε₂, with the free electrons' part, is 0.27.", "The mean ε₂ of the transitions between bands is already over 1 at 0.3 eV, the lowest energy that is looked at, so no onset is given. A clear window, in which it stays under 1 just above the plasmon, is looked for only where the plasmon lies under 5 eV.", "At 633 nm, depending on the polarisation, it reflects 77% across c and 81% along c, a contrast of 5 points by the unrounded values.", "The absorption of a small sphere of it in water has no strong, clear peak between 0.5 and 5 eV, but rises to 107 μm² per μm³ by 5 eV. The sphere's plasmon needs ε₁ near −3.5 and a small ε₂."]}, "run_times": {"this_property": ["r²SCAN single point with independent-particle optics (7 atoms, 384 k-points, 192-point k-mesh for the optics, 103 bands, k·p interpolation between the k-points): 70 s on 4 vCPUs (AMD EPYC)."]}}